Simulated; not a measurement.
{"formula": "ErBe13", "space_group": "Fm-3c", "property": "plasma frequency and Fermi velocity", "method": {"name": "r²SCAN", "program": "Our DFT code and BoltzTraP2 26.3.1", "known_error": "In our tests on 28 metals, its plasma frequencies missed the measured ones by 13% in the median and were mostly too high, most of all in the magnets Fe and FeSn, at 1.7 and 2.6 times the measured."}, "notes": ["BoltzTraP2 interpolated the bands from 511 irreducible k-points. The sums over the Fermi surface are at 300 K, without spin–orbit coupling. The plasma frequency is Drude's, unscreened. All electrons are taken to have one mean free path λ, which isn't calculated. Correlations that make electrons heavier are left out.", "The remaining notes are on the crystal's structure and ground state.", "Er is calculated as trivalent, with its 4f electrons held in the core, so their moment and levels are left out. Its PAW file is pslibrary's, regenerated with an added f projector that was set by agreement with VASP."], "structure": {"cell": {"a": 10.147}, "sites": [["Er", "8a", 0.25, 0.25, 0.25], ["Be", "8b", 0, 0, 0], ["Be", "96i", 0, 0.1143, 0.1767]], "relaxed_in": "r²SCAN", "starting_structure": "a calculated one from the Materials Project"}, "values": {"plasma_frequency_eV": 4.25, "rms_fermi_velocity_1e5_m_per_s": 6.1, "resistivity_times_mean_free_path_1e-16_ohm_m2": 17.6}, "ground_state": {"method": "r²SCAN", "program": "our DFT code", "energy_above_hull_meV_per_atom": 0, "magnetic_order_without_4f_moments": "none"}, "run_times": {"this_property": ["Our DFT code, r²SCAN single point with band energies, 9 runs (28 atoms, 6×6×6 k-mesh): from 6 s (bands at 20 k-points) to 22 s (bands at 320 k-points) on 16 vCPUs (AMD EPYC), summing to 1.9 min.", "BoltzTraP2, band interpolation and Boltzmann transport, 5 runs (28 atoms, 6 bands): from 7 s (20 irreducible k-points) to 9 s (511 irreducible k-points) on 4 vCPUs (Intel Xeon), summing to 38 s.", "Together these used 33 vCPU-minutes."]}}